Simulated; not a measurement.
{"formula": "La2HfN2Se2", "space_group": "I4/mmm", "property": "refractive index and optical absorption", "method": {"name": "r²SCAN by independent particles, moved to HSE06's gap, without excitons, local fields, phonons or spin–orbit coupling", "program": "dft", "known_error": "In our tests on 54 crystals with direct gaps over 1.2 eV, it missed the refractive index measured below the gap by 3% on average, while Abbe numbers were about a quarter too high, and absorption near the edge was often only half the measured."}, "notes": ["r²SCAN misplaces the f levels of La, so the transitions from or to them are unreliable.", "The onsets share the error of HSE06's gap. In our tests on 150 semiconductors to which it gave 1 to 4 eV, HSE06 missed the measured gap by 0.3 eV on average, and was up to about 1 eV too narrow in ionic ones.", "The remaining notes are on the crystal's structure and ground state.", "The gap in r²SCAN is typically 20 to 30% too narrow, by our tests.", "With spin–orbit coupling a gap in r²SCAN is usually too narrow, so it needn't be nearer the real one than the gap without."], "caution": "Some of these results are doubtful; see the notes after them.", "structure": {"cell": {"a": 4.275, "c": 15.422}, "sites": [["La", "4e", 0, 0, 0.3867], ["Hf", "2a", 0, 0, 0], ["N", "4c", 0, 0.5, 0], ["Se", "4e", 0, 0, 0.1772]], "relaxed_in": "r²SCAN", "starting_structure": "a calculated one from the Alexandria database"}, "values": {"refractive_index_at_long_wavelengths": 2.82, "electronic_permittivity": 7.96, "refractive_index_at_589_nm": 3.09, "refractive_index_at_589_nm_by_polarisation": {"across c": 3.04, "along c": 3.18}, "birefringence_at_long_wavelengths": 0.01, "birefringence_at_589_nm": 0.143, "abbe_number": null, "onset_of_direct_absorption_at_1_per_μm_eV": 1.81, "onset_above_band_gap_eV": 0.06, "onset_of_direct_absorption_at_10_per_μm_eV": 3.04, "direct_absorption_at_589_nm_per_μm": 3.2, "efficiency_of_an_ideal_solar_cell_0.5_μm_thick_by_direct_absorption_percent": 25.6}, "ground_state": {"method": "r²SCAN", "program": "dft", "energy_above_hull_meV_per_atom": 29, "magnetic_order": "none"}, "notes_on_the_results": {"notes": ["Every transition is moved up by 0.57 eV, which makes the least direct gap 1.75 eV, as in HSE06. That is also its band gap.", "The transition across r²SCAN's least direct gap, at Γ, is allowed: its Kane energy 2|p|²/m is 1.01 eV, as a mean over polarisations (1.5 across c and 0.00 along c). That is summed over the 2 transitions within about 0.03 eV of the lowest.", "Some polarisation reaches 1 per μm at 1.79 eV, and at 2.15 eV all of them do, a spread of 0.36 eV. By axis, it is first reached at 1.79 eV across c and 2.15 eV along c.", "Up to 9 eV, the mean ε₂, smoothed, has a peak of 11 at 6.0 eV.", "Light of 589 nm lies above the direct gap, so the index there is the real part of a complex one, which we haven't tested and which can change fast with the wavelength. The mean index rises by 0.0683 from 656 to 486 nm, for an Abbe number of 30.6, which doesn't count, since the crystal absorbs at or near those wavelengths.", "Sunlight (AM1.5G) offers 20.9 mA/cm² above the band gap of 1.75 eV, of which a film 500 nm thick on a mirror, with no reflection at its front, absorbs 19.1. With only the radiative loss of a perfect absorber with that gap, a film's efficiency would be 25.6%.", "Spin–orbit coupling, which is left out, narrows the least direct gap by 0.16 eV, and may move the onsets by as much. The absorption at 589 nm could then be much stronger."]}, "run_times": {"this_property": ["HSE06 single point with band energies (7 atoms, 147 k-points, bands at 2 k-points): 26 s on 16 vCPUs (AMD EPYC).", "r²SCAN single point with independent-particle optics, 2 runs (7 atoms, 147 k-points): 8 s (1 k-point for the optics, 40 empty bands) and 78 s (57 empty bands) on 4 vCPUs (AMD EPYC).", "Together these used 13 vCPU-minutes."]}}